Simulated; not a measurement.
{"step": "Ta(NH2)(Cp)* + H* → Ta(NH2)* + CpH*", "abbreviations": {"CpH": "cyclopentadiene, C5H6", "Cp": "cyclopentadienyl, C5H5"}, "face": "ε-TaN(10-11)", "about": "Part of a network of reactions for the thermal atomic layer deposition of TaN on itself. The slab was cut from the crystal at rev-vdW-DF2's lattice (a = 5.210, c = 2.913 Å), and is 9.2 Å thick, with its lowest 58% of atoms held and N outermost. In rev-vdW-DF2 it had the lowest surface energy of 12 endings with the film's own formula, of 4 low-index faces that aren't polar, each in its smallest cell. In rev-vdW-DF2's tests of this slab with Cl, CO and an adatom, a finer k-mesh than the energies' moved an energy of adsorption by up to 0.02 eV (0.7%), a wider cell (where the site was the same) by 0.006 eV (0.3%), and more held layers by 0.03 eV (1.1%), where the percentages are of those energies' mean size. Vibrations are taken on a rigid slab, so by the reduced mass the stretch of a bond to one of its N, other than H's, can be a quarter or more too low. The film is taken to be this form of the crystal, though it may grow in another, or be amorphous.", "method": "Plane-wave PAW DFT in our DFT code. rev-vdW-DF2 made the structures and vibrations, from starts that learned potentials proposed, and r²SCAN+rVV10, optB88-vdW and RPBE are single points on those structures. optB88-vdW is close kin to rev-vdW-DF2, so their agreement shows little, and RPBE has no dispersion, so it binds large fragments too weakly. A star marks what is adsorbed. Each fragment is alone in its cell on a clean face, where a film that grows is crowded and rough. Energies are electronic, with no zero-point energy unless they say so. The slab is Ta48N48, with its lowest 56 atoms held, in a cell of 1.12 nm² by 27.5 Å, with a dipole correction. Its k-mesh is 2×2 shifted for structures and 3×3 shifted for energies, which are extrapolated from a Gaussian smearing of 0.2 eV. Each energy had a search for lower electronic states. rev-vdW-DF2's also tested for a magnet, and the other methods have spin only where it found one. Wavenumbers are with the slab held still, so by the reduced mass the stretch of a bond to one of its atoms is too low, by up to about half where that atom is much the lighter. Reactants and products are each at their lowest found, and apart, from runs that aren't among those timed here. Atoms count as bonded within 1.22 times the sum of their covalent radii plus 0.1 Å, and hollows of different stacking aren't told apart.", "search": "The learned potential PET-MAD began 64 scans, and refined the lowest. Another learned potential climbed from 32 copies of the lowest tops. DFT tried 2 of the lowest paths, and a lower one may exist. Moves between sites and conformers are taken to be faster than the step. One calculator jumped between all these structures, which is the likely cause of any warning on its trajectory's energy.", "known_errors": ["Against 15 barriers of small molecules on Ru, Rh, Ir and NiAl, derived from measurements (three are those of functionals that match molecular beams, one of them RPBE), the mean absolute error was 0.41 eV (46% of the mean size) in rev-vdW-DF2, 0.50 (55%) in r²SCAN+rVV10, 0.35 (39%) in optB88-vdW and 0.16 (18%) in RPBE. On average rev-vdW-DF2 put the 7 from the gas 0.56 eV (77%) too low, the 5 splittings on the surface 0.29 eV (31%) too low and the 3 recombinations 0.28 eV (22%) too high. In rev-vdW-DF2, 29 differences between them of over 0.2 eV (0.87 on average) were 58% off, and 86% had the right sign. So rev-vdW-DF2 missed our pass mark (0.2 eV and 25%, with differences under 50% off and 85% right in sign). RPBE met it. Trends between faces are barely tested. No measured case had a halogen, a precursor or a large ligand, or was on Mo or a silicide.", "In all 26 whole reactions that were checked against tabulated enthalpies (of metal halides, carbonyls and RuO₄), all four methods put the way from the gaseous precursor to the film too far uphill, by a mean 1.6 to 1.9 eV a molecule (47% to 57% of the mean size). Their spread doesn't show this error, and how it's shared among the steps is unknown.", "A random 162 steps were searched again on PET-MAD alone, about three times as hard and from another seed. In rev-vdW-DF2 its top was over 0.1 eV lower (about 14% of a typical barrier) in 24, and that much higher in 11. Only 10 of the lower ones were converged saddles that lead to the products, and those were at most 0.5 eV lower.", "As a test of the program alone, VASP made r²SCAN+rVV10 single points on the same structures for 1099 steps of smaller fragments without spin. Its barriers differed from our DFT code's by a mean 0.004 eV (0.6% of their mean size), and by at most 0.03."], "outcome": "On the lowest proposed path DFT couldn't converge this step's saddle, so the barrier is only an estimate, which may be too high or too low. The top is no stationary point: DFT relaxed it with its reacting coordinates held where PET-MAD's path was highest, and with springs on any other bond within the adsorbate that was about to part. Its distances from the slab were held too, as a first relaxation slid away from that point or was otherwise unsound. ", "reaction_energy_eV": {"rev-vdW-DF2": 1.35, "r²SCAN+rVV10": 1.34, "optB88-vdW": 1.35, "RPBE": 1.59, "range": "0.25 eV, 18% of their mean size (0.01 eV without RPBE)", "signs": "agree"}, "in_rev-vdW-DF2": {"apart": {"Ta(NH2)(Cp)*": "Ta to 2 N and 4 Ta; C to 1 Ta; N to 2 Ta", "H*": "H to 2 Ta", "Ta(NH2)*": "Ta to 2 N and 4 Ta; N to 1 Ta", "CpH*": "C to 2 Ta; C to 3 Ta; H to 1 Ta; C to 1 Ta (×2)"}, "at_the_top": {"bonds_to_the_slab_Å": {"Ta1–N(s)": [1.91, 2.23], "Ta1–Ta(s)": [2.64, 2.7, 3.14, 3.14], "C2–Ta(s)": [2.37], "N12–Ta(s)": [2.17]}, "own_bonds_Å": {"C2–C4": 1.39, "C4–C6": 1.44, "C6–C8": 1.36, "C2–C10": 1.52, "C8–C10": 1.49, "Ta1–N12": 2.26}, "bader_charge_e": 0.46, "bader_charges_e": {"Ta1": 1.1, "C2": -0.26, "C4": -0.04, "C6": -0.01, "C8": -0.04, "C10": 0.02, "N12": -1.3}, "work_function_eV": {"clean": 4.28, "with_it": 3.42}, "d_band_centre_of_the_bonded_atoms_when_clean_eV": 0.88, "largest_move_of_a_slab_atom_Å": 1.21, "wavenumbers_cm-1": "49i 29 69 102 117 132 153 168 197 203 299 340 448 500 526 669 682 713 741 792 806 846 893 914 928 954 1033 1050 1065 1092 1205 1267 1336 1363 1417 1482 1541 2809 2896 3085 3092 3094 3148 3322 3419"}}, "notes_on_the_results": {"doubts": ["The top moves an atom of the slab by 1.21 Å, so it doesn't simply lie on the face as that was cut."]}, "run_times": ["a search for a fragment's poses with the learned potential PET-MAD (110 atoms): 842 s on 16 vCPUs (AMD EPYC).", "a search for a step's saddles with the learned potential PET-MAD (111 atoms): 5,521 s on 16 vCPUs (Intel Xeon).", "rev-vdW-DF2 search for a saddle and its ends in our DFT code, with the learned potential PET-MAD choosing the steps (111 atoms): 9,795 s on 16 vCPUs (Intel Xeon).", "rev-vdW-DF2 relaxation of a slab in our DFT code (96 atoms): 72 s on 16 vCPUs (AMD EPYC).", "rev-vdW-DF2 single point on a slab in our DFT code, with a search for lower electronic states, 3 runs (96 to 111 atoms): 88 to 819 s each on 16 vCPUs (AMD EPYC, Intel Xeon).", "r²SCAN+rVV10 single point on a slab in our DFT code, with a search for lower electronic states, 2 runs (96 to 111 atoms): 280 to 409 s each on 16 vCPUs (AMD EPYC, Intel Xeon).", "optB88-vdW single point on a slab in our DFT code, with a search for lower electronic states, 2 runs (96 to 111 atoms): 105 to 127 s each on 16 vCPUs (AMD EPYC, Intel Xeon).", "RPBE single point on a slab in our DFT code, with a search for lower electronic states, 2 runs (96 to 111 atoms): 103 to 109 s each on 16 vCPUs (AMD EPYC, Intel Xeon).", "searches for saddles and their ends with a learned potential, and not DFT (111 atoms): 31 s on one shared H100.", "rev-vdW-DF2 relaxation of a held top in our DFT code, with the learned potential PET-MAD choosing the steps (111 atoms): 177 s on 16 vCPUs (AMD EPYC).", "rev-vdW-DF2 force constants of an adsorbate by finite differences in our DFT code, 3 runs (111 atoms): 832 to 1,798 s each on 16 vCPUs (AMD EPYC, Intel Xeon)."]}